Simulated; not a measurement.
{"formula": "Li4NpO5", "space_group": "I4/m", "property": "lattice thermal conductivity", "of": {"temperature_K": 300}, "method": {"name": "the phonons' Boltzmann equation with three-phonon, four-phonon and isotope scattering but none by spins, and wave-like tunnelling between branches, on forces from r²SCAN", "program": "The DFT code, phono3py 4.13 and FourPhonon 1.3, with our own scripts for the force constants", "known_error": "In our tests near 300 K, some in PBEsol, crystals that were too anharmonic for this method or had imaginary modes came out at 0.3 to 4 times the measured value."}, "notes": ["The crystal is taken as perfectly ordered, and any mixing of its elements on one kind of site, as in a solid solution, would usually lower the conductivity, and greatly if their masses differ widely.", "An element's sites are numbered in the order in which the structure lists them.", "Np is taken as one isotope, and the defects that radioactive decay leaves in a real crystal, which lower its conductivity, are left out.", "Wavevectors q are in the reciprocal axes of the conventional cell.", "The vibrations are calculated without spin–orbit coupling, which can shift them with such heavy atoms.", "We haven't tested the vibrations of any compound of Np, Pu, Am or Cm against measurement.", "The remaining notes are on the crystal's structure and ground state.", "A partly filled 5f shell has several states in r²SCAN, and a calculation can end in one that is up to 0.1 eV per atom above the lowest, with another gap and another ranking of the magnetic orders.", "The ground state's moments on neptunium are the spins alone, without the orbital moments that spin–orbit coupling brings. The real moments on neptunium, and their order, may be quite different, or they may vanish.", "r²SCAN puts the filled 5f levels of neptunium too high and the empty ones too low, so the real gap may be much wider than r²SCAN's, as it was by 1.5 to 2 eV in our tests of three dioxides.", "With spin–orbit coupling a gap in r²SCAN is usually too narrow, so it needn't be nearer the real one than the gap without.", "r²SCAN can choose the wrong magnetic order, or give one to a crystal that really has none."], "caution": "Some of these results are doubtful; see the notes after them.", "values": {"conductivity_W_per_m_K": null}, "structure": {"cell": {"a": 6.654, "c": 4.416}, "sites": [["Li", "8h", 0.1886, 0.4153, 0], ["Np", "2a", 0, 0, 0], ["O", "2b", 0, 0, 0.5], ["O", "8h", 0.0871, 0.7132, 0]], "relaxed_in": "r²SCAN", "starting_structure": "a calculated one from the Materials Project"}, "ground_state": {"method": "r²SCAN", "program": "dft", "energy_above_hull_meV_per_atom": 0, "magnetic_order": "antiferromagnetic"}, "notes_on_the_results": {"notes": ["The conductivity isn't settled, since at 300 K the calculated widths of its phonons are on average 8.6% of their frequencies, and we trust this perturbation theory only up to 8%. Without four-phonon scattering, whose calculated rates are unsure once they are so high, the mean width would be 3.3%. The fitted force constants give no imaginary phonon.", "The solution itself came to 3.82 W/(m K), as a mean over directions. That and the figures below may be far off, and count as no values. In our tests, crystals that were too anharmonic mostly came out at 0.4 to 0.9 times their measured conductivities, but CuI at 4 times. The force constants were fitted to the forces in 32 randomly displaced supercells, with Born charges found by perturbation theory with PBEsol+U, on the crystal as relaxed in that, with a U of 4 eV on Np.", "By direction, the solution came to 3.72 W/(m K) in the plane of a and b, and 4.01 along c.", "The forces are those of the antiferromagnetic state that was calculated, at 0 K. Its spins then have less symmetry than the crystal, so the fit averages the force constants over their domains, and misses the harmonic forces by 0.3%. Heat that the spins carry is left out, and so is their scattering of phonons. That scattering would lower the lattice's part, above all where the spins are disordered. In our test at 300 K, MnF₂, MnO and MnTe, and NiO and Fe₂O₃ with a U, came out at 0.7 to 1.4 times their measured conductivities, but Cr₂O₃ at 3.4 times.", "The heat capacity is 3.35 MJ/(m³ K). In displacements as large as classical thermal motion's, the cubic forces are 15% of the harmonic ones. The strongest bonds set that figure, which says little of a loosely held atom. Over all the modes, most of which carry little heat, the phonons' widths are on average 8.6% of their frequencies, and would be 3.3% without four-phonon scattering. Four-phonon collisions make 11% of the scattering of those that carry the heat.", "Half of the heat is carried by phonons below 59 cm⁻¹, and nine tenths below 369, in a spectrum that reaches 750. Half is carried by free paths of over 25 nm, in modes that hold 0.45% of the heat capacity. Half is carried by phonons that are faster than 3.2 km/s, and half by those that live longer than 6.8 ps. These medians follow whichever modes still carry the heat, so more scattering can raise them.", "By frequency, in steps of 100 cm⁻¹ from zero, the shares of the heat are 77, 8, 2, 5, 1 and 4%, with 3% above 600. By branch, counted from the lowest at each wavevector, the first 6 carry 21, 43, 20, 0, 0 and 0%, and the other 24 together 15%.", "These are the 8 modes with the largest shares of the heat on this mesh of 882 wavevectors, each with its number of equivalent wavevectors, its frequency, speed and lifetime, and their joint share: branch 2 at q = (1/7, 0, 0), ×4, 24 cm⁻¹, 3.3 km/s, 100 ps, 11.1%; branch 2 at q = (1/7, 1/7, 0), ×4, 34 cm⁻¹, 3.2 km/s, 57 ps, 5.2%; branch 1 at q = (1/7, 0, 0), ×4, 21 cm⁻¹, 3.8 km/s, 29 ps, 4.2%; branch 2 at q = (0, 0, 1/9), ×2, 29 cm⁻¹, 3.3 km/s, 59 ps, 4.0%; branch 1 at q = (0, 0, 1/9), ×2, 29 cm⁻¹, 3.3 km/s, 59 ps, 4.0%; branch 3 at q = (1/7, 0, 1/9), ×8, 61 cm⁻¹, 5.2 km/s, 6.9 ps, 3.5%; branch 2 at q = (1/7, 0, 1/9), ×8, 37 cm⁻¹, 3.3 km/s, 13 ps, 2.8%; branch 2 at q = (2/7, 0, 0), ×4, 47 cm⁻¹, 3.1 km/s, 32 ps, 2.2%. The modes nearest Γ also stand for the longer waves that the mesh misses, so their shares, and those of the lowest frequencies, depend on the mesh.", "It would be 14% higher without four-phonon scattering, the same with one isotope of each element, and the same by relaxation times, which treat every collision as resisting the flow. Tunnelling between modes gives 14% of it, or 0.52 W/(m K), which is left out of the shares of the heat above. Our own correction for the longest sound waves, which phono3py's mesh samples poorly, gives 15% of the conductivity. In grains of 100 nm, whose walls scatter every phonon, it is 2.76 W/(m K), or 72% as much. That includes 0.53 W/(m K) of tunnelling, which was calculated again with the walls' scattering added to the modes' widths. Of the heat in those grains, tunnelling aside, half is carried below 75 cm⁻¹ and nine tenths below 529, and the lowest three branches carry 77%. With tunnelling, the conductivity within such a grain is 2.61 W/(m K) along a, 2.61 along b and 3.05 along c. Tunnelling isn't calculated again for the mean values without four-phonon scattering and with one isotope of each element, but is held at 0.52 W/(m K).", "By the fitted force constants, the lowest optical mode at Γ is 191 cm⁻¹, moving the atoms mostly perpendicular to c, with 60% of its kinetic energy on O (60% on O2) and 40% on Li; and the lowest mode of the waves that double the cell, at q = (1/2, 1/2, 0), is 78 cm⁻¹, moving the atoms mostly perpendicular to c, with 75% of its kinetic energy on Np and 20% on O (14% on O2). A mode can be low because its atoms are heavy, so these shares needn't show which atom is held most loosely.", "At 300 K its phonons are strongly damped. Heat then also shifts their frequencies, which is left out, and can change the value by a third or more.", "A separate calculation of its harmonic spectrum, by frozen waves, found no imaginary mode at its own wavevectors."]}, "run_times": {"this_property": ["Drawing of randomly displaced supercells: 3 s on 4 vCPUs (AMD EPYC).", "r²SCAN single point, 36 runs (spin-polarised): from 86 s (200 atoms, 1 k-point) to 13 min (200 atoms, 2×2×2 k-mesh) on 16 vCPUs, summing to 1.8 h.", "PBEsol+U single point, 2 runs (40 atoms, 3×3×3 k-mesh, spin-polarised): 15 to 16 s each on 4 vCPUs (AMD EPYC).", "PBEsol+U single point (40 atoms, 96 k-points, spin-polarised): 15 s on 16 vCPUs (AMD EPYC).", "PBEsol+U search for the lowest filling of the orbitals (40 atoms, 2×2×2 k-mesh, spin-polarised, light settings): 13 s on 4 vCPUs (AMD EPYC).", "PBEsol+U relaxation (40 atoms, 3×3×3 k-mesh, spin-polarised, 7 steps): 36 s on 16 vCPUs (AMD EPYC).", "PBEsol+U single point with band energies, 2 runs (40 atoms, 96 k-points, spin-polarised): 32 s (bands at 9 k-points) and 45 s (bands at 43 k-points) on 16 vCPUs (AMD EPYC).", "PBEsol+U DFPT permittivity and Born charges with their ground state (40 atoms, 45 k-points, spin-polarised): 9.1 min on 16 vCPUs (AMD EPYC).", "phono3py and FourPhonon, phonon Boltzmann transport with three-phonon scattering and randomly sampled four-phonon processes, after a fit of force constants to given forces (10 atoms, 882 three-phonon q-points): 2.7 min on 16 vCPUs (Intel Xeon).", "Together these used 33 vCPU-hours."]}}